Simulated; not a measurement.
{"formula": "Ta6Ru5Rh", "space_group": "C2/m", "property": "optical response and colour of a metal", "method": {"name": "r²SCAN", "program": "dft", "known_error": "In our tests on 21 metals, its reflectance near 633 nm missed the measured one by 4 percentage points in the median, but by 19 to 28 in copper, TiN and AuAl₂, and in an earlier test by 38 in VN."}, "notes": ["The spectrum is that of independent particles, without local fields or spin–orbit coupling. The free electrons' damping isn't calculated, but taken as 0.1 eV. The transitions between bands are smeared by 0.1 eV, and their lifetimes, which would smooth peaks and dips, are left out.", "A reflectance is a flat surface's at normal incidence, and the colour is that of its mirror reflection in daylight. They and ε are means over polarisations. The film is free-standing and has that mean ε, and the sunlight is AM1.5G. The sphere is far smaller than the wavelength, and a value for a range is a mean over photon energy.", "The lowest plasmon is taken as the first energy at which ε₁ rises through zero with an ε₂ under 2, or under 5 if that zero is sharp. The strongest peak of energy loss can lie far higher. Over 8 eV ε₁ often grazes zero, so the plasmon can be many eV wide, and another zero could have counted. Its energy hasn't been tested against measurement."], "structure": {"cell": {"a": 14.348, "b": 4.31, "c": 6.999, "beta": 119.21}, "sites": [["Ta", "4i", 0.159, 0, 0.912], ["Ta", "4i", 0.1805, 0, 0.4307], ["Ta", "4i", 0.4758, 0, 0.7314], ["Ru", "2a", 0, 0, 0], ["Ru", "4i", 0.3328, 0, 0.8647], ["Ru", "4i", 0.3367, 0, 0.3038], ["Rh", "2c", 0, 0, 0.5]], "relaxed_in": "r²SCAN", "starting_structure": "a calculated one from the Alexandria database"}, "values": {"unscreened_plasma_energy_of_free_electrons_eV": 3.6, "least_unscreened_plasma_energy_over_polarisations_eV": 3.2, "polarisation_of_plasmon_and_onset": "in the direction in which the crystal conducts best", "lowest_plasmon_eV": 10.69, "interband_onset_eV": null, "reflectance_percent": {"450 nm": 58, "550 nm": 56, "633 nm": 56, "650 nm": 56}, "permittivity_at_633_nm": {"ε1": 13, "ε2": 30}, "interband_ε2": {"0.5 eV": 71, "0.75 eV": 44, "1 eV": 37, "1.25 eV": 29, "1.5 eV": 29, "2 eV": 30, "3 eV": 25, "5 eV": 16}, "colour_CIELAB": {"L*": 80, "a*": 0, "b*": -1, "C*": 1}, "sunlight_absorbed_by_an_opaque_piece_percent": 42, "daylight_through_a_10_nm_film_percent": 14, "width_of_hyperbolic_range_eV": 0.0, "absorption_of_a_small_sphere_in_water_um2_per_um3": {"400 to 700 nm": 8.0, "700 to 1350 nm": 3.8}, "mean_interband_ε2_from_800_to_2500_nm": 38}, "ground_state": {"method": "r²SCAN", "program": "dft", "energy_above_hull_meV_per_atom": 16, "magnetic_order": "none"}, "notes_on_the_results": {"notes": ["The free electrons' plasma energy is 3.60 eV (4.0 along b, 3.5 at 53° from c and 3.2 at 24° from a). The plasmon is given for light polarised in the direction in which the crystal conducts best. That polarisation's ε₁ first rises through zero at 0.70 eV, but with an ε₂ of 56 that is too damped to count as a plasmon. The lowest zero that is sharp, or has little loss, is the plasmon at 10.69 eV.", "For light polarised in the direction in which the crystal conducts best, the ε₂ of the transitions between bands is already over 1 at 0.3 eV, the lowest energy that is looked at, so no onset is given. A clear window, in which it stays under 1 just above the plasmon, is looked for only where the plasmon lies under 5 eV.", "At 633 nm, depending on the polarisation, the reflectance runs from 54 to 58%, a contrast of 5 points by the unrounded values.", "The absorption of a small sphere of it in water has no strong, clear peak between 0.5 and 5 eV, but rises to 33 μm² per μm³ by 5 eV. The sphere's plasmon needs ε₁ near −3.5 and a small ε₂.", "From 2.83 eV to 4.11 eV, ε₁ is negative for one polarisation and positive for another, and that is the widest of several such stretches. But to count as hyperbolic it has to be larger in size than ε₂ in both, and no such range is 0.05 eV wide. Within that stretch it comes nearest at 3.96 eV, where ε is −2.8 + 18i along b and 3.6 + 24i along c."]}, "run_times": {"this_property": ["r²SCAN single point with independent-particle optics (12 atoms, 320 k-points, 160-point k-mesh for the optics, 207 bands, k·p interpolation between the k-points): 59 s on 16 vCPUs (AMD EPYC)."]}}